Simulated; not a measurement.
{"series": "Capture at the levels of Hg_In in bixbyite In₂O₃", "what_changes": "the charge", "about": "These values are gathered from the members' own records, and the series may have further members that aren't given here. A pair of members is compared in the methods that have both. The methods disagree on it if two put it in opposite orders, each by more than any stated margin, and it's otherwise too close to tell if one is within that margin. Signs are counted likewise. A percentage is null where the mean size is within the margin. Agreement between methods doesn't show that they're right.", "quantities": [{"quantity": "the level above the valence band, in eV", "methods_and_checks": ["DFT, in supercells of 120 to 224 sites, with the screened hybrid HSE06, r²SCAN with 1/ε∞ of exact exchange (DD-r²SCAN), the middle-range hybrid HISS and plain r²SCAN. Each has its own band edges and its own curves, along the line between the two charges' minima. A small v is a vacancy. HSE06's levels passed their lab check, missing 55 measured ones, mostly in Si, Ge and GaN, by 0.13 eV on average (10% of the gap), while HISS's and r²SCAN's failed it. HSE06's differences within a host missed by 0.14 eV, nearly their own mean size, its only three in oxides were about 0.4 eV too shallow, and no gate oxide or silicon nitride was checked."], "members": [{"member": "(+1/0)", "note": "It lies on site 2 of In's 2 kinds (6 O at a mean 2.19 Å in the crystal). Its own record has further notes.", "HSE06": 0.88, "DD-r²SCAN": 1.23, "HISS": 1.24, "r²SCAN": 0.37}, {"member": "(0/-1)", "note": "It lies on site 2 of In's 2 kinds (6 O at a mean 2.19 Å in the crystal).", "HSE06": 1.54, "DD-r²SCAN": 1.96, "HISS": 1.86, "r²SCAN": 1.1}], "agreement": {"margin": 0.03, "all methods": {"on_each_member's_sign": {"agree": 2, "disagree": 0}, "on_each_pair's_order": {"disagree": 0}}, "DD-r²SCAN against HSE06": {"on_each_member's_sign": {"agree": 2, "disagree": 0}, "on_each_pair's_order": {"disagree": 0}, "mean_difference": 0.385, "mean_absolute_difference_as_percent_of_the_mean_size": 31.8, "mean_absolute_difference_in_changes_between_members_as_percent_of_their_mean_size": 10.6}, "HISS against HSE06": {"on_each_member's_sign": {"agree": 2, "disagree": 0}, "on_each_pair's_order": {"disagree": 0}, "mean_difference": 0.34, "mean_absolute_difference_as_percent_of_the_mean_size": 28.1, "mean_absolute_difference_in_changes_between_members_as_percent_of_their_mean_size": 6.1}, "r²SCAN against HSE06": {"on_each_member's_sign": {"agree": 2, "disagree": 0}, "on_each_pair's_order": {"disagree": 0}, "mean_difference": -0.475, "mean_absolute_difference_as_percent_of_the_mean_size": 39.3, "mean_absolute_difference_in_changes_between_members_as_percent_of_their_mean_size": 10.6}}}, {"quantity": "the mean of the two charges' relaxation energies, in eV", "methods_and_checks": ["DFT, in supercells of 120 to 224 sites, with the screened hybrid HSE06, r²SCAN with 1/ε∞ of exact exchange (DD-r²SCAN), the middle-range hybrid HISS and plain r²SCAN. Each has its own band edges and its own curves, along the line between the two charges' minima. A small v is a vacancy. These missed their lab check: 20 in HSE06, mostly in GaN, were too large by 0.17 eV on average (53% of their mean), as an offset and not a factor, though changes within a host were good to 28%."], "members": [{"member": "(+1/0)", "note": "It lies on site 2 of In's 2 kinds (6 O at a mean 2.19 Å in the crystal). Its own record has further notes.", "HSE06": 0.93, "DD-r²SCAN": 0.99, "HISS": 1.12, "r²SCAN": 0.67}, {"member": "(0/-1)", "note": "It lies on site 2 of In's 2 kinds (6 O at a mean 2.19 Å in the crystal).", "HSE06": 0.83, "DD-r²SCAN": 0.88, "HISS": 0.98, "r²SCAN": 0.7}], "agreement": {"margin": 0.03, "all methods": {"on_each_member's_sign": {"agree": 2, "disagree": 0}, "on_each_pair's_order": {"agree": 0, "disagree": 0}}, "DD-r²SCAN against HSE06": {"on_each_member's_sign": {"agree": 2, "disagree": 0}, "on_each_pair's_order": {"disagree": 0}, "mean_difference": 0.055, "mean_absolute_difference_as_percent_of_the_mean_size": 6.2, "mean_absolute_difference_in_changes_between_members_as_percent_of_their_mean_size": 10.0}, "HISS against HSE06": {"on_each_member's_sign": {"agree": 2, "disagree": 0}, "on_each_pair's_order": {"disagree": 0}, "mean_difference": 0.17, "mean_absolute_difference_as_percent_of_the_mean_size": 19.3, "mean_absolute_difference_in_changes_between_members_as_percent_of_their_mean_size": 40.0}, "r²SCAN against HSE06": {"on_each_member's_sign": {"agree": 2, "disagree": 0}, "on_each_pair's_order": {"agree": 0, "disagree": 0}, "mean_difference": -0.195, "mean_absolute_difference_as_percent_of_the_mean_size": 22.2, "mean_absolute_difference_in_changes_between_members_as_percent_of_their_mean_size": 130.0}}}, {"quantity": "the classical barrier to capturing an electron, in eV, where the level is in the gap and the curves give one under 2.5", "methods_and_checks": ["DFT, in supercells of 120 to 224 sites, with the screened hybrid HSE06, r²SCAN with 1/ε∞ of exact exchange (DD-r²SCAN), the middle-range hybrid HISS and plain r²SCAN. Each has its own band edges and its own curves, along the line between the two charges' minima. A small v is a vacancy. These missed their lab check: half of 16 in HSE06 were 0.12 to 2.3 eV where the measured activation energy is under 0.09, so a high one doesn't show that the real capture is slow."], "members": [{"member": "(+1/0)", "note": "It lies on site 2 of In's 2 kinds (6 O at a mean 2.19 Å in the crystal). Its own record has further notes. DD-r²SCAN's rests on an extended curve.", "r²SCAN": 0.06}, {"member": "(0/-1)", "note": "It lies on site 2 of In's 2 kinds (6 O at a mean 2.19 Å in the crystal).", "HSE06": 0.01, "DD-r²SCAN": 0.09, "HISS": 0.08, "r²SCAN": 0.01}]}, {"quantity": "the classical barrier to capturing a hole, in eV, where the level is in the gap and the curves give one under 2.5", "methods_and_checks": ["DFT, in supercells of 120 to 224 sites, with the screened hybrid HSE06, r²SCAN with 1/ε∞ of exact exchange (DD-r²SCAN), the middle-range hybrid HISS and plain r²SCAN. Each has its own band edges and its own curves, along the line between the two charges' minima. A small v is a vacancy. These missed their lab check: half of 16 in HSE06 were 0.12 to 2.3 eV where the measured activation energy is under 0.09, so a high one doesn't show that the real capture is slow."], "members": [{"member": "(+1/0)", "note": "It lies on site 2 of In's 2 kinds (6 O at a mean 2.19 Å in the crystal). Its own record has further notes.", "HSE06": 0.0, "DD-r²SCAN": 0.05, "HISS": 0.02, "r²SCAN": 0.02}, {"member": "(0/-1)", "note": "It lies on site 2 of In's 2 kinds (6 O at a mean 2.19 Å in the crystal). HSE06's, DD-r²SCAN's, HISS's and r²SCAN's rest on an extended curve."}]}]}